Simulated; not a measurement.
{"formula": "KCo2Cr3S8", "space_group": "C2/m", "property": "electric field gradients and quadrupole couplings", "method": {"name": "r²SCAN", "program": "dft", "known_error": "In our tests on 74 crystals, none a known magnet or with a U, 83 quadrupole couplings lay typically 10% from the measured ones, but small ones can be far off, and in four salts with nearly degenerate d orbitals Fe's Mössbauer splittings were mostly 1.6 to 3 times too large."}, "notes": ["The gradients are for atoms at rest. Vzz is the tensor's principal value of largest size. A coupling is the size of eQVzz/h, for the isotope's tabulated quadrupole moment Q (Stone, IAEA, INDC(NDS)-0833, 2021). A site's number counts its element's sites in the structure's order.", "The remaining notes are on the crystal's structure and ground state.", "r²SCAN can choose the wrong magnetic order, or give one to a crystal that really has none."], "caution": "The crystal's structure or ground state is in some doubt; see the notes after the results.", "structure": {"cell": {"a": 17.839, "b": 3.385, "c": 8.34, "beta": 105.09}, "sites": [["K", "2a", 0, 0, 0], ["Co", "4i", 0.2057, 0, 0.8321], ["Cr", "2d", 0, 0.5, 0.5], ["Cr", "4i", 0.1579, 0, 0.4761], ["S", "4i", 0.0785, 0, 0.6625], ["S", "4i", 0.2608, 0, 0.3357], ["S", "4i", 0.32, 0, 0.0145], ["S", "4i", 0.4158, 0, 0.6836]], "relaxed_in": "r²SCAN", "starting_structure": "a calculated one, made by putting other elements into a structure from the Materials Project or the Crystallography Open Database and relaxing it with the learned potential PET-OMat"}, "values": {"sites": {"K": {"Vzz_1e21_V_per_m2": -2.74, "asymmetry": 0.54, "isotope": "39K", "quadrupole_coupling_size_MHz": 4.0, "highest_NQR_line_MHz": 2.09}, "Co": {"Vzz_1e21_V_per_m2": -1.98, "asymmetry": 0.41, "Vzz_axis": "at 22° to its shortest bond (to S)", "isotope": "59Co", "quadrupole_coupling_size_MHz": 20.1, "highest_NQR_line_MHz": 4.23}, "Cr1": {"Vzz_1e21_V_per_m2": -1.55, "asymmetry": 0.38, "isotope": "53Cr", "quadrupole_coupling_size_MHz": 5.63, "highest_NQR_line_MHz": 2.88}, "Cr2": {"Vzz_1e21_V_per_m2": 0.91, "asymmetry": 0.7, "isotope": "53Cr", "quadrupole_coupling_size_MHz": 3.3, "highest_NQR_line_MHz": 1.78}, "S1": {"Vzz_1e21_V_per_m2": 4.49, "asymmetry": 0.12, "isotope": "33S", "quadrupole_coupling_size_MHz": 7.53, "highest_NQR_line_MHz": 3.78}, "S2": {"Vzz_1e21_V_per_m2": -3.98, "asymmetry": 0.18, "isotope": "33S", "quadrupole_coupling_size_MHz": 6.68, "highest_NQR_line_MHz": 3.36}, "S3": {"Vzz_1e21_V_per_m2": -4.75, "asymmetry": 0.5, "isotope": "33S", "quadrupole_coupling_size_MHz": 7.97, "highest_NQR_line_MHz": 4.15}, "S4": {"Vzz_1e21_V_per_m2": -2.5, "asymmetry": 0.66, "isotope": "33S", "quadrupole_coupling_size_MHz": 4.19, "highest_NQR_line_MHz": 2.24}}}, "ground_state": {"method": "r²SCAN", "program": "dft", "energy_above_hull_meV_per_atom": 26, "magnetic_order": "antiferromagnetic"}, "notes_on_the_results": {"notes": ["By Löwdin's projections, Co's d orbitals hold 7.76 electrons, and dxy + dx²−y² − (dxz + dyz)/2 − dz² is −0.02, with z along the axis of Vzz. These counts move charge from anions to cations, so they compare only between sites with like neighbours, and to about 0.03 electron. A positive imbalance makes Vzz more positive, but uneven p orbitals, which aren't counted, often outweigh it.", "The gradients are those of the magnetic state, whose order, uneven filling of the orbitals or slight distortion can give a site a gradient or an asymmetry that the structure's symmetry forbids. Where it makes a site's atoms differ, the largest is given. Vzz runs from +0.81 to +0.91 at Cr2. An NQR line leaves out the hyperfine field of that order, which would split it.", "The remaining notes are on the crystal's structure and ground state.", "In its magnetic order, a distortion shifts atoms by up to 0.05 Å, which is averaged out in the structure that is given.", "Without a U, the gap in r²SCAN of a compound with moments on an open d shell can be several times too narrow."]}, "run_times": {"this_property": ["r²SCAN single point with electric field gradients (28 atoms, 96 k-points, spin-polarised): 95 s on 16 vCPUs (Intel Xeon).", "r²SCAN single point (28 atoms, 96 k-points, spin-polarised): 3.5 min on 16 vCPUs (Intel Xeon).", "Together these used 82 vCPU-minutes."]}}